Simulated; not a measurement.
{"formula": "Be2SiO4", "space_group": "R-3", "property": "the electronic and static permittivities, Born charges and optical vibrations at Γ", "method": {"name": "the dielectric response, starting from the crystal as relaxed in B3LYP", "program": "our DFT code", "run_in": "B3LYP", "as_run": ["Our DFT code calculated the response to a field and the vibrations at Γ by perturbation theory in B3LYP, for the relaxed crystal."], "by_quantity": ["birefringence: B3LYP, of the electrons alone, at long wavelengths; in size", "refractive index: B3LYP, of the electrons alone, at long wavelengths"], "in_general": "Perturbation theory gives the electronic permittivity and, except in most magnets, the Born charges. Where it can't take the ground state's functional, another stands in. Harmonic vibrations give the ions' part. Against measurements, r²SCAN's electronic permittivity was typically 5% off (HSE06's 2%), at worst 31% high or 66% low, and the top frequency 3%. Across 120 crystals, r²SCAN's static permittivity was typically 4% off below 20, and 21% above. Our DFT code gives the electrons' response and force constants. A repeat uses VASP. Our own scripts take slopes where runs give only forces or Berry phases, impose symmetry and sum rules, find the modes, and apply Gonze and Lee's formulas."}, "notes": ["Our DFT code calculated the response to a field and the vibrations at Γ by perturbation theory in B3LYP, for the relaxed crystal."], "values": {"electronic_permittivity": 2.68, "static_permittivity": 6.0, "refractive_index": 1.637, "birefringence": 0.016, "lowest_optical_vibration_at_Γ_in_cm⁻¹": 166, "highest_vibration_at_Γ_without_the_longitudinal_shift_in_cm⁻¹": 1022, "highest_vibration_at_Γ_with_the_longitudinal_shift_in_cm⁻¹": 1113}, "structure": {"cell": {"a": 12.512, "c": 8.281}, "sites": [["Be", "18f", 0.0148, 0.2094, 0.4156], ["Be", "18f", 0.0165, 0.211, 0.0844], ["Si", "18f", 0.0151, 0.2108, 0.75], ["O", "18f", -0.0003, 0.6667, 0.5834], ["O", "18f", 0.0857, 0.2082, 0.5851], ["O", "18f", 0.0873, 0.209, 0.2497], ["O", "18f", 0.0866, 0.2093, 0.9149]], "relaxed_in": "B3LYP", "starting_structure": "a measured one from the Crystallography Open Database"}, "notes_on_the_results": {"notes": ["Electronic permittivity ε∞, with the ions held: 2.66 in the plane of a and b and 2.71 along c, with a mean of 2.68. Well below the gap and above the vibrations, the mean gives a refractive index of 1.637, and the birefringence is 0.016, with the higher index for a field along c.", "Born charges in e, as means over directions, with their range over an element's sites: Be +1.93 to +1.94, Si +3.23, O −1.78 to −1.77.", "Static permittivity, with the ions free and the cell held: 5.92 in the plane of a and b and 6.06 along c, with a mean of 5.97. Of the 3.29 that the ions add to the mean, 0.78 comes from the vibration at 665 cm⁻¹ (kinetic energy 49% O and 48% Be), 0.51 from that at 701 cm⁻¹ (66% Be and 34% O) and 0.31 from that at 884 cm⁻¹ (70% O and 26% Si). The lowest vibration that adds 0.1 or more is at 361 cm⁻¹ (95% O), and adds 0.12. The polar vibrations' mean frequency, weighted by what each adds and taken over inverse squares, is 628 cm⁻¹.", "Optical vibrations at Γ, without the longitudinal shift, run from 166 to 1022 cm⁻¹, and number 123. The lowest one's kinetic energy is 72% O and 19% Si, and the highest one's 59% O, 29% Si and 12% Be. With the field that a long polar wave brings, the highest frequency in any direction is 1113 cm⁻¹, and that vibration's kinetic energy is 51% O, 25% Si and 24% Be."]}, "run_times": {"this_calculation": ["Our DFT code, B3LYP DFPT Γ-point phonons with their ground state (42 atoms, 3×3×3 k-mesh): 36 min on 32 vCPUs (AMD EPYC).", "Our DFT code, B3LYP single point (42 atoms, 2×2×2 k-mesh): 9 s on 16 vCPUs (AMD EPYC).", "Our DFT code, B3LYP DFPT permittivity and Born charges with their ground state (42 atoms, 2×2×2 k-mesh): 2.6 min on 16 vCPUs (AMD EPYC).", "Together these used 20 vCPU-hours."]}}